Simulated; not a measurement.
{"formula": "VW3(PO4)6", "space_group": "P1", "property": "Bader charges", "method": {"name": "r²SCAN+U (U = 1 eV on V and 3 eV on W), with Bader's analysis of the density", "program": "our DFT code", "known_error": "In our tests on over 100 crystals, our DFT code's and VASP's mean charges of an element differed by 0.01 e in the median, and by about 0.3 e at most, in perchlorates, where our DFT code's match a calculation with all the electrons."}, "notes": ["Sites are numbered by element in the order of the structure's list, and are given only where an element's atoms differ by 0.05 e or more.", "A Bader charge is not an oxidation state: in a salt it's usually smaller, and in an alloy it also counts how the atoms share the space.", "Our own script averages the atoms' charges, and gives any maximum of the density on a bond between two like atoms of a non-metal or metalloid to those atoms.", "The values leave out spin–orbit coupling.", "The remaining notes are on the crystal's structure and ground state.", "The gap in r²SCAN+U may be too narrow, but a U on Mo or W can also open a gap in a crystal that is really a metal.", "The magnetic orders were compared without spin–orbit coupling, which is strong on W, and can change which is lowest.", "r²SCAN+U can choose the wrong magnetic order, or give one to a crystal that really has none.", "With a U, an order of the d orbitals can distort a crystal far more than it really does."], "caution": "The crystal's structure or ground state is in some doubt; see the notes after the results.", "values": {"mean_charges_e": {"V": 2.13, "W": 3.06, "P": 3.92, "O": -1.45}, "charges_of_unlike_sites_e": {"O1": -1.47, "O2": -1.46, "O3": -1.49, "O4": -1.4, "O5": -1.51, "O6": -1.44, "O7": -1.49, "O8": -1.47, "O9": -1.38, "O10": -1.46, "O11": -1.45, "O12": -1.38, "O13": -1.45, "O14": -1.46, "O15": -1.43, "O16": -1.43, "O17": -1.46, "O18": -1.4, "O19": -1.43, "O20": -1.5, "O21": -1.5, "O22": -1.41, "O23": -1.51, "O24": -1.43}, "mean_basin_volumes_Å3": {"V": 7.8, "W": 9.6, "P": 2.8, "O": 16.0}}, "structure": {"cell": {"a": 8.567, "b": 8.569, "c": 8.826, "alpha": 61.15, "beta": 89.96, "gamma": 60.05}, "sites": [["V", "1a", 0, 0, 0], ["W", "1a", 0.2885, 0.4285, 0.8613], ["W", "1a", 0.4982, 0.9923, 0.5044], ["W", "1a", 0.7822, 0.437, 0.352], ["P", "1a", 0.1055, 0.5028, 0.1789], ["P", "1a", 0.1741, 0.9303, 0.684], ["P", "1a", 0.3916, 0.9291, 0.1793], ["P", "1a", 0.6177, 0.206, 0.6836], ["P", "1a", 0.6713, 0.2181, 0.1748], ["P", "1a", 0.8925, 0.4948, 0.6825], ["O", "1a", 0.0162, 0.1384, 0.5092], ["O", "1a", 0.0852, 0.4622, 0.7124], ["O", "1a", 0.111, 0.6828, 0.1583], ["O", "1a", 0.1375, 0.4848, 0.0111], ["O", "1a", 0.1663, 0.9378, 0.8491], ["O", "1a", 0.1753, 0.7435, 0.6982], ["O", "1a", 0.199, 0.972, 0.1435], ["O", "1a", 0.2591, 0.2854, 0.3512], ["O", "1a", 0.3648, 0.8993, 0.6519], ["O", "1a", 0.3998, 0.1167, 0.0337], ["O", "1a", 0.4512, 0.8893, 0.366], ["O", "1a", 0.4527, 0.3568, 0.7279], ["O", "1a", 0.4894, 0.3979, 0.0105], ["O", "1a", 0.5504, 0.0883, 0.6494], ["O", "1a", 0.5503, 0.7277, 0.188], ["O", "1a", 0.6228, 0.098, 0.3435], ["O", "1a", 0.6291, 0.3615, 0.5066], ["O", "1a", 0.7283, 0.3412, 0.2187], ["O", "1a", 0.7436, 0.7125, 0.6563], ["O", "1a", 0.7993, 0.0453, 0.8387], ["O", "1a", 0.8287, 0.0585, 0.1488], ["O", "1a", 0.8485, 0.5164, 0.4981], ["O", "1a", 0.8814, 0.3202, 0.8324], ["O", "1a", 0.9124, 0.5365, 0.1855]], "relaxed_in": "r²SCAN+U (U = 1 eV on V and 3 eV on W)", "starting_structure": "a calculated one from the Materials Project"}, "ground_state": {"method": "r²SCAN+U", "program": "our DFT code", "energy_above_hull_meV_per_atom": 3, "magnetic_order": "ferromagnetic", "kind_of_order_is_decided_in_this_method": false}, "notes_on_the_results": {"notes": ["The basins leave out 6% of the cell, where the density is under 0.001 electrons per bohr³.", "The remaining notes are on the crystal's structure and ground state.", "The crystal's relaxation began in space group R3 with 34 atoms in the primitive cell, and didn't keep that symmetry.", "The magnetic order is undecided, since an order that lay near or below parallel spins in rougher runs has no final run on this structure."]}, "run_times": {"this_property": ["Our DFT code, r²SCAN+U single point with Bader charges (68 atoms, 64 k-points, spin-polarised): 15 min on 16 vCPUs (AMD EPYC)."]}}